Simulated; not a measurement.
{"formula": "C6H6AgClN4O4", "space_group": "P-1", "property": "electric field gradients and quadrupole couplings", "method": {"name": "r²SCAN+rVV10", "program": "dft", "known_error": "In our tests on 74 crystals, 83 quadrupole couplings of various elements lay typically 10% from the measured ones, and within 25% four times in five, though small ones can be far off."}, "notes": ["The gradients are for atoms at rest. Vzz is the tensor's principal value of largest size. A coupling is the size of eQVzz/h, for the isotope's tabulated quadrupole moment Q (Stone, IAEA, INDC(NDS)-0833, 2021). A site's number counts its element's sites in the structure's order.", "Our tests had no ²H, and no ¹⁴N in a molecule. Where water or a CH₃, NH₃ or NH₄ group turns, a measured coupling is an average, and can be far smaller.", "The remaining notes are on the crystal's structure and ground state.", "r²SCAN+rVV10 puts Cu's and Ag's filled d levels too high, so such a compound's gap is typically 0.6 to 1.1 eV too narrow, and can close."], "caution": "Some of these results are doubtful; see the notes after them.", "values": {"sites": {"Ag": {"Vzz_1e21_V_per_m2": -23.8, "asymmetry": 0.08}, "C1": {"Vzz_1e21_V_per_m2": -2.05, "asymmetry": 0.55}, "C2": {"Vzz_1e21_V_per_m2": -2.0, "asymmetry": 0.61}, "C3": {"Vzz_1e21_V_per_m2": -2.35, "asymmetry": 0.16}, "C4": {"Vzz_1e21_V_per_m2": 1.13, "asymmetry": 0.34}, "C5": {"Vzz_1e21_V_per_m2": 1.14, "asymmetry": 0.25}, "C6": {"Vzz_1e21_V_per_m2": -2.34, "asymmetry": 0.15}, "O1": {"Vzz_1e21_V_per_m2": 19.4, "asymmetry": 0.01, "isotope": "17O", "quadrupole_coupling_size_MHz": 12.0, "highest_NQR_line_MHz": 3.6}, "O2": {"Vzz_1e21_V_per_m2": 19.5, "asymmetry": 0.03, "isotope": "17O", "quadrupole_coupling_size_MHz": 12.1, "highest_NQR_line_MHz": 3.62}, "O3": {"Vzz_1e21_V_per_m2": 19.8, "asymmetry": 0.03, "isotope": "17O", "quadrupole_coupling_size_MHz": 12.3, "highest_NQR_line_MHz": 3.68}, "O4": {"Vzz_1e21_V_per_m2": 19.8, "asymmetry": 0.05, "isotope": "17O", "quadrupole_coupling_size_MHz": 12.3, "highest_NQR_line_MHz": 3.68}, "N1": {"Vzz_1e21_V_per_m2": 7.32, "asymmetry": 0.54, "isotope": "14N", "quadrupole_coupling_size_MHz": 3.62, "highest_NQR_line_MHz": 3.2}, "N2": {"Vzz_1e21_V_per_m2": -6.18, "asymmetry": 0.97, "isotope": "14N", "quadrupole_coupling_size_MHz": 3.05, "highest_NQR_line_MHz": 3.03}, "N3": {"Vzz_1e21_V_per_m2": 7.41, "asymmetry": 0.51, "isotope": "14N", "quadrupole_coupling_size_MHz": 3.66, "highest_NQR_line_MHz": 3.22}, "N4": {"Vzz_1e21_V_per_m2": -6.15, "asymmetry": 0.95, "isotope": "14N", "quadrupole_coupling_size_MHz": 3.04, "highest_NQR_line_MHz": 3.0}, "H1": {"Vzz_1e21_V_per_m2": 2.91, "asymmetry": 0.08, "isotope": "2H", "quadrupole_coupling_size_MHz": 0.201, "highest_NQR_line_MHz": 0.154}, "H2": {"Vzz_1e21_V_per_m2": 2.86, "asymmetry": 0.09, "isotope": "2H", "quadrupole_coupling_size_MHz": 0.197, "highest_NQR_line_MHz": 0.152}, "H3": {"Vzz_1e21_V_per_m2": 3.08, "asymmetry": 0.19, "isotope": "2H", "quadrupole_coupling_size_MHz": 0.213, "highest_NQR_line_MHz": 0.17}, "H4": {"Vzz_1e21_V_per_m2": 2.97, "asymmetry": 0.09, "isotope": "2H", "quadrupole_coupling_size_MHz": 0.205, "highest_NQR_line_MHz": 0.158}, "H5": {"Vzz_1e21_V_per_m2": 3.18, "asymmetry": 0.16, "isotope": "2H", "quadrupole_coupling_size_MHz": 0.22, "highest_NQR_line_MHz": 0.174}, "H6": {"Vzz_1e21_V_per_m2": 2.93, "asymmetry": 0.09, "isotope": "2H", "quadrupole_coupling_size_MHz": 0.202, "highest_NQR_line_MHz": 0.156}, "Cl": {"Vzz_1e21_V_per_m2": -0.61, "asymmetry": 0.69, "Vzz_axis": "at 31° to its shortest bond (to O)", "isotope": "35Cl", "quadrupole_coupling_size_MHz": 1.21, "highest_NQR_line_MHz": 0.653}}}, "structure": {"cell": {"a": 6.6, "b": 7.621, "c": 9.976, "alpha": 82.27, "beta": 74.84, "gamma": 78.73}, "sites": [["Ag", "2i", 0.2459, 0.045, 0.252], ["C", "2i", 0.2373, 0.1036, 0.5588], ["C", "2i", 0.2399, 0.9888, 0.948], ["C", "2i", 0.26, 0.8299, 0.6662], ["C", "2i", 0.2491, 1.0081, 0.688], ["C", "2i", 0.2602, 0.0774, 0.8133], ["C", "2i", 0.2971, 0.2468, 0.8269], ["O", "2i", 0.0801, 0.4186, 0.3008], ["O", "2i", 0.1873, 0.7018, 0.2226], ["O", "2i", 0.344, 0.5069, 0.3875], ["O", "2i", 0.424, 0.4347, 0.1541], ["N", "2i", 0.2426, 0.9917, 0.4657], ["N", "2i", 0.2564, 0.8262, 0.5329], ["N", "2i", 0.261, 0.0963, 0.0365], ["N", "2i", 0.2952, 0.2527, 0.9611], ["H", "2i", 0.2107, 0.8542, 0.9852], ["H", "2i", 0.2257, 0.2461, 0.529], ["H", "2i", 0.2659, 0.7166, 0.4818], ["H", "2i", 0.2755, 0.7084, 0.7343], ["H", "2i", 0.3338, 0.3492, 1.0066], ["H", "2i", 0.3244, 0.3601, 0.7513], ["Cl", "2i", 0.2565, 0.5162, 0.2663]], "relaxed_in": "r²SCAN+rVV10", "starting_structure": "a measured one from the Crystallography Open Database"}, "ground_state": {"method": "r²SCAN+rVV10", "program": "dft", "energy_above_hull_meV_per_atom": 611, "magnetic_order": "none"}, "notes_on_the_results": {"notes": ["By Löwdin's projections, Cl's p orbital along the axis of Vzz holds 1.00 electrons, and the two across it 1.01 each on average. These counts move charge from anions to cations, so they compare only between sites with like neighbours, and to about 0.03 electron. In our tests an imbalance of under 0.2 electron followed the gradient poorly.", "Where the asymmetry is near 1, Vzz's sign and axis say little.", "The remaining notes are on the crystal's structure and ground state.", "Its volume ends 7% smaller than in the measured structure from which it began. The calculation leaves out thermal and zero-point expansion."]}, "run_times": {"this_property": ["r²SCAN+rVV10 single point with electric field gradients (44 atoms, 90 k-points): 23 s on 16 vCPUs (AMD EPYC).", "r²SCAN+rVV10 single point (44 atoms, 90 k-points): 33 s on 16 vCPUs (AMD EPYC).", "Together these used 15 vCPU-minutes."]}}